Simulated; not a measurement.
{"material": "amorphous SiO₂/largely crystalline HfO₂ with an oxide layer of Ag", "family": "dipole layers between amorphous silica and largely crystalline hafnia", "design": {"dopant": "Ag", "codopant": null, "share": 50}, "added_cations_1e14_per_cm2": {"Ag": 7.26}, "method": "Learned potentials made this structure. NEP89 quenched the two films, and PET-MAD relaxed them, and then, with every mass set to 25 u, melted the middle of the stack at 5000 K, held it at 3200 K for 4.5 ps, cooled it to 1400 K in 9 ps and then to 100 K, and relaxed it. r²SCAN at 500 eV (PAW, Γ point, dipole correction) then relaxed it for up to 12 steps, towards 0.12 eV/Å. Atoms tagged 0 stayed where the potentials put them, and those tagged 2 moved as one body. The undoped stacks' and crystalline oxides' values were calculated beforehand in the DFT code, with the same PAW files. A threshold shift is the vacuum step of a blank, which is the same stack with a layer of HfO₂, less this stack's.", "check_against_measurements": "This method missed its check: for six elements, differences between mean shifts were 0.32 V off, where 0.25 was allowed and predicting no change gives 0.44. That supports a large change's direction, and not its size. The other quantities are unchecked. No measured shift was compared for Ag.", "limits": "There is no silicon channel, gate metal or fixed charge, and the layer was put at the interface by hand. The potentials have no explicit long-range electrostatics. PET-MAD's energies favour large dipoles more than r²SCAN's do, so it probably exaggerates differences between layers. The slab's free faces can set its gap. The melt's height is fixed by an assumed volume for each oxide, which the added thickness mostly repeats.", "note": "This is one small glass. Its step scatters from glass to glass by 0.6 to 1.2 V, depending on the layer, so only the mean of many is a prediction. A state's shares are as the DFT code divides it among the atoms, and another division would give other shares.", "zero_of_the_shifts": "The blank only adds HfO₂ to HfO₂, which should shift nothing, yet its vacuum step lies 0.26 ± 0.05 V from that of the stack with no layer, for an unknown cause. So the zero of these shifts is unsure by about that much, and those from the blank were mostly more negative than the measured ones.", "threshold_shift_of_all_cells_V": {"mean": -0.943, "standard_error": 0.082, "cells": 121, "mean_from_the_stack_with_no_layer": -0.669}, "r2SCAN": {"vacuum_step_hafnia_less_silica_eV": -0.581, "slab_gap_eV": 1.409, "highest_filled_state_shares": {"O": 0.47, "Si": 0.01, "Hf": 0.02, "Ag": 0.5}, "lowest_empty_state_shares": {"O": 0.35, "Si": 0.01, "Hf": 0.03, "Ag": 0.61}, "threshold_shift_V": -1.007, "largest_force_left_eV_per_angstrom": 1.448, "dopants": {"Ag": {"effective_coordination_number": 3.05, "oxygen_bond_angstrom": 2.307, "share_of_its_oxygens_on_Si": 0.4, "share_of_its_oxygens_on_Hf": 0.65}}, "Si_O_Si_bridges": 48, "oxygens_on_one_Si": 2, "O_O_bonds": 0}, "structure_from_the_learned_potentials": {"cell_angstrom": [10.5, 10.5, 29.0], "elements": "O Si O O Si O O O O O O O Si Si O O Si Si O O Si O O O O O O Si Si O Si Si O Si Si Si O Si O O O Si Si O O O O O Si Si O O Si Si O O O O O O Si O O O O Si O O O O Si O O O O Hf O O Hf O O O O O O O Hf O O O O O O Hf O O O O Hf O O O Hf Hf O O Hf Hf O O O O O O O O Hf O Hf O Hf Hf O Hf O Hf O Hf O Hf Hf O Hf O O Hf O Hf Hf O O Hf O Hf Ag Ag Ag O O Ag Ag Ag Ag O Ag O", "tags": "111010100010011100000100100111111011000101011111000100100001010010110010122222112211112221212122112212111122211111121222122221212111212122211211111111111111", "positions_angstrom": [[2.261, 5.314, 10.409], [1.891, 8.036, 12.094], [0.496, 1.002, 10.749], [10.174, 3.996, 5.478], [5.549, 1.428, 12.006], [6.128, 1.006, 5.956], [5.521, 1.41, 10.399], [4.032, 7.667, 8.579], [0.287, 7.834, 7.794], [8.171, 8.088, 8.144], [5.022, 0.046, 12.721], [9.475, 1.37, 5.869], [5.433, 10.312, 6.85], [2.968, 4.025, 9.692], [9.977, 8.902, 10.106], [9.02, 10.404, 11.973], [9.619, 8.668, 8.544], [2.504, 10.096, 7.112], [2.319, 4.42, 5.856], [2.261, 8.677, 6.31], [0.765, 8.012, 6.25], [6.902, 6.905, 10.233], [1.303, 0.606, 6.739], [10.314, 9.224, 5.639], [8.062, 6.608, 12.657], [5.412, 8.695, 6.533], [7.575, 3.194, 5.78], [1.947, 5.129, 12.0], [4.64, 9.047, 12.15], [4.379, 3.898, 10.498], [6.696, 6.663, 11.835], [8.438, 1.37, 11.518], [10.176, 3.929, 10.006], [4.936, 7.294, 7.275], [4.656, 4.226, 12.048], [0.512, 2.768, 10.89], [6.409, 2.52, 8.082], [6.594, 1.3, 9.144], [6.242, 6.45, 7.722], [1.959, 2.791, 9.968], [8.523, 5.543, 8.702], [10.436, 10.038, 11.193], [10.264, 0.127, 6.523], [8.011, 1.285, 9.939], [1.041, 3.788, 12.17], [3.284, 8.471, 12.845], [5.884, 5.269, 12.142], [5.838, 7.982, 12.382], [9.132, 2.937, 6.186], [0.816, 5.0, 6.11], [6.099, 10.469, 8.333], [2.192, 7.973, 10.501], [6.217, 2.586, 6.457], [9.75, 4.507, 8.576], [1.369, 6.559, 12.546], [9.269, 3.171, 7.791], [0.504, 5.069, 7.708], [4.152, 6.164, 6.399], [0.719, 6.55, 5.546], [4.395, 9.291, 10.574], [3.755, 4.588, 6.629], [3.366, 4.877, 12.781], [2.544, 9.824, 8.704], [3.454, 4.271, 8.193], [0.826, 9.242, 12.292], [7.463, 6.754, 8.715], [4.914, 2.741, 12.707], [7.122, 1.538, 12.456], [3.888, 0.28, 6.709], [4.923, 3.544, 6.131], [3.284, 8.681, 9.565], [9.679, 10.195, 7.986], [9.844, 7.721, 19.932], [2.794, 2.487, 21.502], [0.068, 2.479, 21.697], [4.198, 7.728, 21.992], [2.826, 0.73, 23.453], [8.077, 0.73, 23.453], [8.248, 2.502, 19.369], [1.286, 3.916, 18.838], [0.062, 5.975, 21.701], [8.072, 4.229, 23.468], [6.823, 1.128, 19.289], [9.34, 4.292, 19.93], [3.796, 4.065, 19.835], [0.334, 7.972, 15.315], [9.444, 4.226, 21.992], [2.822, 4.227, 23.462], [0.387, 0.724, 23.512], [3.038, 2.495, 17.446], [2.785, 5.973, 21.505], [2.964, 5.681, 16.944], [8.035, 5.973, 21.507], [7.056, 5.915, 19.477], [8.044, 2.489, 21.506], [0.068, 9.473, 21.693], [2.981, 8.859, 17.189], [3.936, 7.724, 19.904], [1.535, 2.478, 23.084], [8.074, 7.726, 23.458], [5.351, 6.027, 18.333], [5.633, 7.733, 23.522], [3.511, 9.491, 19.087], [9.35, 9.03, 16.185], [5.349, 9.556, 18.328], [6.787, 3.87, 19.095], [4.198, 4.23, 21.992], [6.786, 2.481, 23.089], [5.314, 9.478, 21.7], [9.279, 2.439, 17.652], [9.403, 0.744, 19.937], [0.381, 8.873, 17.579], [6.727, 7.769, 19.975], [0.32, 5.617, 16.992], [3.985, 0.868, 19.863], [0.383, 7.727, 23.517], [1.582, 7.414, 16.777], [5.638, 0.73, 23.514], [9.45, 7.724, 21.989], [5.63, 4.229, 23.521], [7.028, 9.614, 19.388], [4.203, 0.731, 21.988], [2.822, 7.726, 23.459], [6.782, 5.978, 23.092], [5.319, 2.482, 21.699], [9.484, 2.35, 15.765], [5.311, 5.981, 21.706], [2.496, 2.283, 19.448], [2.792, 9.477, 21.504], [10.3, 5.842, 18.995], [10.375, 9.6, 19.333], [7.984, 3.458, 15.097], [1.534, 9.474, 23.084], [8.492, 6.186, 18.193], [8.044, 9.477, 21.505], [1.713, 4.098, 16.896], [0.38, 4.225, 23.518], [9.454, 0.726, 21.987], [6.784, 9.478, 23.086], [1.638, 6.868, 18.835], [8.554, 9.485, 18.108], [1.53, 5.973, 23.088], [0.791, 3.046, 15.493], [3.489, 5.907, 19.066], [8.978, 4.649, 12.48], [6.885, 4.061, 16.893], [6.174, 7.5, 16.918], [9.481, 2.536, 11.867], [7.784, 8.022, 15.529], [6.982, 1.167, 14.824], [8.125, 5.803, 15.103], [2.854, 0.468, 16.653], [8.175, 8.849, 13.447], [1.603, 0.298, 19.193], [5.233, 2.166, 18.149], [9.184, 0.386, 15.401]]}, "structure_after_r2SCAN": {"cell_angstrom": [10.5, 10.5, 29.0], "elements": "O Si O O Si O O O O O O O Si Si O O Si Si O O Si O O O O O O Si Si O Si Si O Si Si Si O Si O O O Si Si O O O O O Si Si O O Si Si O O O O O O Si O O O O Si O O O O Si O O O O Hf O O Hf O O O O O O O Hf O O O O O O Hf O O O O Hf O O O Hf Hf O O Hf Hf O O O O O O O O Hf O Hf O Hf Hf O Hf O Hf O Hf O Hf Hf O Hf O O Hf O Hf Hf O O Hf O Hf Ag Ag Ag O O Ag Ag Ag Ag O Ag O", "tags": "111010100010011100000100100111111011000101011111000100100001010010110010122222112211112221212122112212111122211111121222122221212111212122211211111111111111", "positions_angstrom": [[2.289, 5.285, 10.389], [1.945, 8.049, 12.408], [0.586, 0.972, 10.667], [10.174, 3.996, 5.478], [5.625, 1.493, 12.012], [6.128, 1.006, 5.956], [5.551, 1.45, 10.407], [4.032, 7.667, 8.579], [0.287, 7.834, 7.794], [8.171, 8.088, 8.144], [5.059, 0.116, 12.702], [9.475, 1.37, 5.869], [5.433, 10.312, 6.85], [3.03, 4.016, 9.691], [10.026, 8.864, 10.097], [9.061, 10.423, 11.858], [9.619, 8.668, 8.544], [2.504, 10.096, 7.112], [2.319, 4.42, 5.856], [2.261, 8.677, 6.31], [0.765, 8.012, 6.25], [6.852, 6.92, 10.193], [1.303, 0.606, 6.739], [10.314, 9.224, 5.639], [8.187, 6.714, 12.515], [5.412, 8.695, 6.533], [7.575, 3.194, 5.78], [1.99, 5.1, 11.971], [4.752, 9.106, 12.092], [4.454, 3.952, 10.487], [6.784, 6.726, 11.799], [8.498, 1.383, 11.432], [10.254, 3.928, 9.979], [4.936, 7.294, 7.275], [4.748, 4.303, 12.027], [0.572, 2.717, 10.819], [6.409, 2.52, 8.082], [6.594, 1.3, 9.144], [6.242, 6.45, 7.722], [2.051, 2.766, 9.969], [8.523, 5.543, 8.702], [10.499, 10.029, 11.152], [10.264, 0.127, 6.523], [8.036, 1.31, 9.872], [1.122, 3.706, 12.184], [3.516, 8.425, 12.884], [5.945, 5.368, 12.17], [6.01, 8.106, 12.338], [9.132, 2.937, 6.186], [0.816, 5.0, 6.11], [6.099, 10.469, 8.333], [2.292, 8.046, 10.732], [6.217, 2.586, 6.457], [9.75, 4.507, 8.576], [1.329, 6.47, 12.494], [9.269, 3.171, 7.791], [0.504, 5.069, 7.708], [4.152, 6.164, 6.399], [0.719, 6.55, 5.546], [4.466, 9.323, 10.528], [3.755, 4.588, 6.629], [3.436, 4.944, 12.751], [2.544, 9.824, 8.704], [3.454, 4.271, 8.193], [0.866, 9.312, 12.321], [7.463, 6.754, 8.715], [5.032, 2.832, 12.71], [7.21, 1.571, 12.402], [3.888, 0.28, 6.709], [4.923, 3.544, 6.131], [3.272, 8.674, 9.616], [9.679, 10.195, 7.986], [11.495, 8.051, 18.934], [4.48, 2.796, 20.504], [1.754, 2.788, 20.699], [5.884, 8.038, 20.994], [4.512, 1.039, 22.455], [9.764, 1.04, 22.456], [9.869, 2.836, 18.378], [3.058, 4.429, 17.859], [1.748, 6.284, 20.704], [9.758, 4.539, 22.47], [8.47, 1.411, 18.451], [11.099, 4.537, 18.94], [5.447, 4.364, 18.87], [1.751, 8.209, 14.334], [11.131, 4.535, 20.995], [4.508, 4.536, 22.465], [2.074, 1.033, 22.514], [4.666, 2.847, 16.456], [4.472, 6.282, 20.507], [4.536, 6.061, 15.894], [9.722, 6.282, 20.509], [8.622, 6.22, 18.561], [9.731, 2.798, 20.509], [1.755, 9.783, 20.696], [4.603, 9.202, 16.151], [5.533, 8.015, 18.884], [3.222, 2.787, 22.087], [9.761, 8.036, 22.46], [6.898, 6.227, 17.392], [7.32, 8.042, 22.524], [5.096, 9.802, 18.079], [10.848, 9.473, 15.204], [6.968, 9.923, 17.35], [8.415, 4.199, 18.288], [5.884, 4.539, 20.994], [8.473, 2.79, 22.092], [7.001, 9.787, 20.703], [10.666, 2.757, 16.579], [11.127, 1.101, 18.932], [1.978, 9.291, 16.466], [8.285, 8.077, 19.03], [1.898, 5.941, 16.014], [5.622, 1.202, 18.852], [2.07, 8.036, 22.519], [3.2, 7.787, 15.754], [7.324, 1.039, 22.517], [11.136, 8.034, 20.992], [7.317, 4.539, 22.523], [8.65, 9.905, 18.432], [5.89, 1.041, 20.991], [4.509, 8.036, 22.462], [8.468, 6.288, 22.095], [7.005, 2.791, 20.702], [10.857, 2.697, 14.677], [6.998, 6.29, 20.708], [4.197, 2.668, 18.462], [4.479, 9.786, 20.506], [11.95, 6.163, 18.059], [12.027, 9.938, 18.291], [9.099, 3.645, 14.386], [3.221, 9.783, 22.087], [10.113, 6.448, 17.322], [9.731, 9.786, 20.507], [3.32, 4.421, 15.865], [2.067, 4.534, 22.521], [11.141, 1.035, 20.989], [8.471, 9.788, 22.089], [3.234, 7.297, 17.776], [10.18, 9.851, 17.161], [3.217, 6.283, 22.091], [2.268, 3.246, 14.705], [5.017, 6.192, 18.089], [9.15, 4.816, 12.418], [8.086, 4.516, 16.029], [7.545, 7.695, 15.944], [9.572, 2.505, 11.778], [9.324, 8.332, 14.964], [7.949, 1.659, 14.665], [10.174, 6.159, 14.84], [4.662, 0.834, 15.541], [8.054, 8.973, 13.319], [3.287, 0.541, 18.168], [6.909, 2.154, 17.153], [10.608, 0.78, 14.422]]}, "run_times": ["melt and quench of 2 cells with the learned potential PET-MAD, 64 runs (156 atoms): 2,082 to 5,046 s each on 4 vCPUs (AMD EPYC, Intel Xeon).", "r²SCAN relaxation, 124 runs (156 atoms): 103 to 966 s each on 16 vCPUs (AMD EPYC, Intel Xeon).", "HSE06 single point, 4 runs (156 atoms): 426 to 676 s each on 16 vCPUs (AMD EPYC, Intel Xeon)."]}